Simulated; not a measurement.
{"formula": "ScHf2Sn2", "space_group": "P4/mbm", "property": "orbital make-up of the electronic states", "method": {"name": "r²SCAN, with Löwdin's projections of the states", "program": "our DFT code", "known_error": "In our tests on 61 crystals, our DFT code and VASP agreed within 0.05 eV on a centre and 1 point on a share nine times in ten, but another choice of orbitals often changes a share by 10 to 60% of itself, and typically moves a centre by 0.1 eV, or by 0.3 for an early metal's d and 0.7 for a metal's p."}, "notes": ["Our DFT code projects the states on free atoms' orbitals, made orthogonal by Löwdin's method, and our own script averages over energy, so counts and shares are approximate.", "A shell's centre is the mean energy of the middle 80% of its filled states, over all its element's atoms, and its marks are the means around their 10% and 90% points. Its count includes its share of the bonds, so a formally empty shell has one too.", "Energies are from the Fermi level, and states are counted down to −17 eV. A shell may have gaps between its marks, so its centre is a mean and needn't be a level. Weight in a distant band can pull a mark far out, and the centre too.", "Densities of states are of both spins, and are converged to about 5%, except beside narrow peaks and in dips. Those at the Fermi level are averaged over about 0.1 eV, so beside a steep edge they take in its tail.", "The rest of the states lies in shells that aren't named, such as most elements' outer s, or in no orbital, as between the atoms. Most metals' empty p shells aren't projected on, so their neighbours' counts and shares take in part of that weight.", "The d shell of Sc is wide enough to take in part of the neighbours' states, so its weight in the filled states and at the Fermi level can be too high.", "These states are calculated without spin–orbit coupling, which would split Hf 5d and Sn 5p."], "caution": "The crystal's structure or ground state is in some doubt; see the notes after the results.", "structure": {"cell": {"a": 7.599, "c": 3.904}, "sites": [["Sc", "2a", 0, 0, 0], ["Hf", "4h", 0.1612, 0.6612, 0.5], ["Sn", "4g", 0.3606, 0.8606, 0]], "relaxed_in": "r²SCAN", "starting_structure": "a calculated one from the Alexandria database"}, "values": {"filled_shells": {"Sc 3d": {"electrons_per_atom": 1.8, "centre_eV": -1.31, "lower_mark_eV": -4.6, "upper_mark_eV": -0.2}, "Hf 5d": {"electrons_per_atom": 3.2, "centre_eV": -1.84, "lower_mark_eV": -5.7, "upper_mark_eV": -0.3}, "Sn 5s": {"electrons_per_atom": 1.3, "centre_eV": -8.11, "lower_mark_eV": -9.8, "upper_mark_eV": -5.0}, "Sn 5p": {"electrons_per_atom": 3.0, "centre_eV": -2.97, "lower_mark_eV": -5.7, "upper_mark_eV": -1.1}}, "states_at_the_fermi_level_per_eV_per_atom": 0.72, "mean_states_per_eV_per_atom_in_ranges_from_the_fermi_level": {"−1.5 to 0 eV": 0.75, "−0.3 to 0 eV": 0.67, "0 to 0.3 eV": 0.78, "0 to 1.5 eV": 0.57}, "shares_at_the_fermi_level_percent": {"Hf 5d": 53, "Sc 3d": 31, "Sn 5p": 8, "the rest": 7}, "states_at_the_fermi_level_per_eV_per_atom_of_its_element": {"Sc 3d": 1.12, "Hf 5d": 0.95, "Sn 5s": 0.007, "Sn 5p": 0.15}}, "ground_state": {"method": "r²SCAN", "program": "our DFT code", "energy_above_hull_meV_per_atom": 135, "magnetic_order": "ferromagnetic", "kind_of_order_is_decided_in_this_method": false}, "notes_on_the_results": {"notes": ["Within 1.5 eV of the Fermi level the density of states, per eV and atom and averaged over about 0.1 eV, is highest (0.96) at −0.95 eV. It stays above half of that from −1.33 to +0.53 eV. Within 1.5 eV of the Fermi level it is lowest (0.38) at +0.95 eV.", "The remaining notes are on the crystal's structure and ground state.", "The magnetic order is undecided, since the lowest states are too close to rank with confidence. DFT often gives a metal weak moments that the real one lacks, so this one's may not be real."]}, "run_times": {"this_property": ["Our DFT code, r²SCAN single point with density of states (10 atoms, 225 k-points, 1,377-point k-mesh for the density of states, spin-polarised): 67 s on 16 vCPUs (Intel Xeon)."]}}